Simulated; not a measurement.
{"formula": "Fe6Ni5Cu", "space_group": "Cmmm", "property": "relaxed structure and formation energy", "method": {"name": "r²SCAN", "program": "dft", "known_error": "On magnetic metals in our tests, it missed measured formation enthalpies by 0.08 eV per atom and volumes by 2% on average. Its competing phases and elements may have used any of our builds. Put on one zero, their energies agreed within 0.13 meV per atom in nine of ten, but about one magnetic run in fifty ended in another state."}, "notes": ["A learned potential took the relaxation's first steps, and DFT finished it. No distortion of lower symmetry was looked for, except any that an order of spins or orbitals brings, so the crystal may be unstable against one.", "The hull is built from a list of measured and predicted phases of these elements, in the same method. Most of those were relaxed by a learned potential and then loosely by DFT, which in a few left the potential's cell as it was.", "In our tests the cohesive energies of 22 transition metals missed by 0.4 eV per atom on average, and a compound carries its elements' errors in proportion.", "The states at the Fermi level are averaged over about 0.1 eV.", "A label such as Fe1 counts that element's sites, in the structure's order.", "The formation energy is relative to ferromagnetic bcc Fe, ferromagnetic fcc Ni and fcc Cu.", "Our list of phases has no other structure of this formula, so none was compared.", "r²SCAN puts the magnetic metals Cr, Fe and Co too low in energy beside many of their compounds, so one that has been made can seem unstable, most of all where that element is among its competing phases. In our tests, the formation energies of CoSb, Co₂P, Zr₂Co, HfCo₂, FeGe, FeSi and Cr₃Si lay about 0.1 to 0.2 eV per atom above measured ones, but those of Pt's alloys with Cr or Fe (CrPt₃, FePt, FePt₃ and Fe₃Pt) lay about as far below.", "r²SCAN can give a metal moments that are too large, or that the real one lacks, and can choose the wrong order."], "structure": {"cell": {"a": 3.544, "b": 10.619, "c": 7.182}, "sites": [["Fe", "4k", 0, 0, 0.2456], ["Fe", "8n", 0, 0.3323, 0.2473], ["Ni", "2b", 0.5, 0, 0], ["Ni", "4i", 0, 0.1665, 0], ["Ni", "4j", 0, 0.1663, 0.5], ["Cu", "2c", 0.5, 0, 0.5]], "relaxed_in": "r²SCAN", "before_relaxation": {"source": "a calculated one from the Alexandria database", "space_group": "Cmmm", "cell": {"a": 3.536, "b": 10.668, "c": 7.247}, "sites": [["Fe", "4k", 0, 0, 0.2466], ["Fe", "8n", 0, 0.3323, 0.2476], ["Ni", "2b", 0.5, 0, 0], ["Ni", "4i", 0, 0.1666, 0], ["Ni", "4j", 0, 0.167, 0.5], ["Cu", "2c", 0.5, 0, 0.5]]}}, "values": {"formation_energy_eV_per_atom": -0.067, "energy_above_hull_meV_per_atom": 23, "cohesive_energy_eV_per_atom": 4.66, "band_gap_eV": 0.0, "states_at_fermi_level_per_eV_per_atom": 0.52, "unenhanced_sommerfeld_coefficient_mJ_per_K2_per_mol_of_atoms": 1.22, "density_g_per_cm3": 8.5, "volume_Å3_per_atom": 11.26, "magnetic_order": "ferromagnetic", "kind_of_order_is_decided_in_this_method": true, "net_moment_μB_per_formula_unit": 20.7, "dimensions_of_bonding": 3, "is_polar": false, "nearest_neighbours_Å": {"Fe–Fe": 2.49, "Fe–Ni": 2.5, "Ni–Cu": 2.5}, "neighbours": {"Fe1": "6 Ni (4 at 2.50 and 2 at 2.54 Å), 4 Fe at 2.51 Å and 2 Cu at 2.55 Å [cuboctahedron]", "Fe2": "4 Fe (2 at 2.49 and 2 at 2.51 Å), 7 Ni at 2.50 to 2.54 Å and 1 Cu at 2.54 Å [cuboctahedron]", "Ni1": "8 Fe (4 at 2.50 and 4 at 2.52 Å) and 4 Ni at 2.50 Å [cuboctahedron]", "Ni2": "8 Fe (4 at 2.50 and 4 at 2.51 Å) and 4 Ni (2 at 2.50 and 2 at 2.51 Å) [cuboctahedron]", "Ni3": "2 Cu at 2.50 Å, 2 Ni at 2.51 Å and 8 Fe (2 at 2.53 and 6 at 2.54 Å) [cuboctahedron]", "Cu": "4 Ni at 2.50 Å and 8 Fe (4 at 2.54 and 4 at 2.55 Å) [cuboctahedron]"}, "shortest_distances_of_other_pairs_Å": {"Cu–Cu": 3.54}, "lowest_mixture_of_other_formulas": [{"formula": "FeNi", "space_group": "P4/mmm", "share_of_atoms": 0.809, "formation_energy_eV_per_atom": -0.105, "structure_is_from": "the Materials Project"}, {"formula": "Fe8Ni", "space_group": "I4/mmm", "share_of_atoms": 0.107, "formation_energy_eV_per_atom": -0.044, "structure_is_from": "Alexandria"}, {"formula": "Cu", "share_of_atoms": 0.083}], "energy_above_that_mixture_meV_per_atom": 23}, "notes_on_the_results": {"notes": ["The relaxed crystal is itself among the listed phases, one from Alexandria."]}, "run_times": {"relaxation_and_ground_state": ["The learned potential PET-OMat, first guess at the structure, which DFT may not use (12 atoms): 12 s on 4 vCPUs (Intel Xeon).", "r²SCAN single point, 2 runs (12 atoms): 21 s (80 k-points, spin-polarised) and 31 s (324 k-points, light settings) on 4 vCPUs (Intel Xeon).", "r²SCAN single point, 31 runs (spin-polarised): from 10 s (12 atoms, 384 k-points, light settings) to 1.8 min (24 atoms, 384 k-points) on 16 vCPUs, summing to 16 min.", "r²SCAN relaxation, 5 runs (spin-polarised): from 22 s (12 atoms, 288 k-points, 5 steps) to 72 s (24 atoms, 144 k-points, 8 steps) on 16 vCPUs, summing to 3.8 min.", "r²SCAN single point (24 atoms, 162 k-points, spin-polarised, light settings): 5.9 min on 16 vCPUs (Intel Xeon).", "r²SCAN single point with band energies (12 atoms, 750 k-points, bands at 275 k-points, spin-polarised): 27 s on 16 vCPUs (AMD EPYC).", "Together these used 6.9 vCPU-hours."]}}